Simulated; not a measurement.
{"formula": "Sr2In3Sn2", "space_group": "C2/m", "property": "Bader charges", "method": {"name": "r²SCAN, with Bader's analysis of the density", "program": "our DFT code", "known_error": "In our tests on over 100 crystals, our DFT code's and VASP's mean charges of an element differed by 0.01 e in the median, and by about 0.3 e at most, in perchlorates, where our DFT code's match a calculation with all the electrons."}, "notes": ["Sites are numbered by element in the order of the structure's list, and are given only where an element's atoms differ by 0.05 e or more.", "A Bader charge is not an oxidation state: in a salt it's usually smaller, and in an alloy it also counts how the atoms share the space.", "Our own script averages the atoms' charges, and gives any maximum of the density on a bond between two like atoms of a non-metal or metalloid to those atoms.", "Electrons between the atoms, as in an electride, count as an atom's unless the density has a maximum there.", "The values leave out spin–orbit coupling.", "The remaining notes are on the crystal's structure and ground state.", "r²SCAN puts grey tin, the reference for Sn, about 0.1 eV per atom too far below white tin, the metal (against the real difference in Mehl et al., arXiv:2010.07168). So a metal's formation energy can be about 0.1 eV too high for each Sn atom, as our fit to measured intermetallics also finds, with a wide scatter. That changes its energy above the hull only where elemental Sn is a competing phase."], "structure": {"cell": {"a": 11.972, "b": 4.688, "c": 7.863, "beta": 107.71}, "sites": [["Sr", "4i", 0.3629, 0, 0.2169], ["In", "2a", 0, 0, 0], ["In", "4i", 0.1028, 0, 0.4313], ["Sn", "4i", 0.3355, 0, 0.7502]], "relaxed_in": "r²SCAN", "starting_structure": "a calculated one from the Alexandria database"}, "values": {"mean_charges_e": {"Sr": 1.35, "In": -0.35, "Sn": -0.83}, "charges_of_unlike_sites_e": {"In1": -0.51, "In2": -0.27}, "mean_basin_volumes_Å3": {"Sr": 21.5, "In": 31.4, "Sn": 36.4}}, "ground_state": {"method": "r²SCAN", "program": "our DFT code", "energy_above_hull_meV_per_atom": 43, "magnetic_order": "none"}, "run_times": {"this_property": ["Our DFT code, r²SCAN single point with Bader charges (7 atoms, 480 k-points): 12 s on 16 vCPUs (AMD EPYC)."]}}